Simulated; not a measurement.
{"property": "capture of carriers at a defect's level", "host": "silicon", "formula": "Si", "space_group": "Fd-3m", "defect": "Sb on a site of Si next to an interstitial Si", "symbol": "Sb_Si–Si_i", "level": "(+1/0)", "method": "Every value is calculated by DFT, and not measured, in our plane-wave PAW DFT code. Each is under its method's name: the screened hybrid HSE06; DD-r²SCAN, which is r²SCAN with a share of 1/ε∞ = 0.089 of unscreened exact exchange; the middle-range hybrid HISS; or plain r²SCAN, whose gap is too narrow. The cell has 216 sites, on r²SCAN's lattice, with a shifted 2×2×2 k-mesh and smooth cutoffs centred on 300 eV (HSE06, DD-r²SCAN, HISS and r²SCAN). Each charge's start came from a search of many sites, shapes and spins in r²SCAN and HSE06, on an earlier build. HSE06 relaxed those starts. To find two states that a downhill path joins, one charge's structure is then given the other charge and relaxed. Each method relaxed both states at those spins, and followed each along the line through the minima, with closed shells kept unpolarised. Lower electronic states were searched for at both minima's structures, and not at the other points. The points take a looser SCF tolerance than the default, which moved a test's energy by under 0.2 meV. Where the carrier leaves its orbital on the defect, the difference of the two curves is extended as a straight line. Levels have Kumagai and Oba's correction (Phys. Rev. B 89, 195205), and count from that method's own band edges. Cross-sections follow Alkauskas, Yan and Van de Walle (Phys. Rev. B 90, 075202), on each method's anharmonic curves. All take HSE06's electron–phonon coupling with the bands within 26 meV of the edge, uncorrected for the cell's charge, and a point charge's Sommerfeld factor at HSE06's harmonic mean mass. That analysis is by our own code. There is no spin–orbit coupling, dispersion term, vibrational entropy or narrowing of the gap by vibrations.", "lab_check": {"result": "This kind missed most of the marks that were set before it was compared with measurements. Only its levels passed. The figures are HSE06's, mostly for Si, Ge and GaN, and no gate oxide or silicon nitride was checked.", "levels": "Passed in HSE06 and DD-r²SCAN, and missed in the other two. 55 of 57 were found, and missed by 0.13 eV on average (10% of the gap), and by up to 0.67. DD-r²SCAN's missed by 0.13, HISS's by 0.18 and r²SCAN's by 0.28. Differences within a host missed by 0.14 eV, which is 90% of their mean size, though those over 0.2 eV had the right sign in 93% of pairs. The only three in oxides (Ga₂O₃ and ZnO) were all about 0.4 eV too shallow (34 to 71% of their depth). HSE06's gaps of GaN and AlN are 8% too narrow, and the other hybrids' 5 to 16% too wide. Oxides' gaps may be further off.", "relaxation_energies": "Missed. 20 were too large by 0.17 eV on average (53% of the measured mean), as an offset and not a factor, and the other hybrids' were larger still. In GaN about 0.07 eV of that comes from how the measured ones are defined. Changes within a host were good to 28%, and those over 0.1 eV had the right sign in 96% of pairs. Ten phonon energies were 37% too low, largely as they leave out the ions beyond the cell.", "light": "Missed. All 16 energies were too low, by 0.45 eV on average (17%; DD-r²SCAN's missed by 12% and HISS's by 11%) and by up to 1.3 in ZnO, though changes over 0.2 eV within a host all had the right sign. Ten widths in GaN were within 11% on average, but their order was unreliable.", "cross_sections": "Missed badly. 30 of 44 got a value. The 16 that release under three times their relaxation energy were off by a median factor of 10, and by up to 10⁵. The other 14 were off by a median factor of about 6,000, and by up to 10¹⁰ or more, nearly all too low, as were all 7 at attractive centres.", "barriers": "Missed. The cross-sections' own had a value for only 11, which missed by 0.02 eV on average, or as much as their size. Of the 16 classical barriers on the curves, 8 were under 0.1 eV, and the rest were 0.12 to 2.3 eV. So a high barrier or a small cross-section here doesn't show that the real capture is slow."}, "known_error": "A random sample, of 69 levels of 25 defects, was repeated in HSE06 in a cell about twice as large, at one k-point. In gaps over 2 eV the levels moved by 0.3% of the gap on average, the relaxation energies by 1.5% of their mean and the barriers by 5% of theirs. In narrower gaps those were 1.3%, 7% and 27%, the last mostly in a few cases. Cross-sections typically moved under twofold, but at worst by over 10⁵ (in Ge). By the later, fuller set of those repeats, about one in nine distances between the minima, and one in seven Huang–Rhys factors, moved by 10% or more. Searching 26 crossings in all coordinates changed their barriers by about 20% of their mean, and lowered 5 by over 0.1 eV. In a small cell, VASP's HSE06 repeated 172 sums of the two relaxation energies to 0.3% of their mean in the wider gaps, and to 0.5% in the narrower. In one more it ended in another electronic state, and was 55% higher. A barrier that rests on an extended curve is rough. Searching 61 defects again, with three times the random moves, found a lower state at 7 of their 183 stable charges (4%).", "definitions": "Q is the mass-weighted distance along the straight line from the higher charge's minimum (x = 0) to the lower's (x = 1). A charge's relaxation energy is its energy at the other's structure above its own minimum. Its phonon energy is from the cell's curvature along Q about that minimum, and its Huang–Rhys factor counts the phonons in its relaxation. A barrier on the curves is the least classical energy at which the two states meet, with the carrier at its band's edge. Tunnelling or a crossing off the line can make a real activation energy far lower, and a repulsive centre's field adds to it. Marcus's is (released − λ)²/4λ, for the mean relaxation energy λ, where the two are within twofold. A capture is inverted if it releases more than the final charge's relaxation energy. Light's energies are vertical ones, between the level and that band's edge. They're given where they lie in the gap and both charges keep the carrier on the defect, and don't show that it glows. A width is at half height, for a Gaussian. It takes one vibration along the line for all those in the cell, and so is narrower than they would give wherever soft and stiff ones both take part. A cross-section is for direct capture by many phonons alone, into one final structure, and is the coefficient over √(3kT/m), with the density-of-states mass. It leaves out capture through excited or hydrogen-like states, other vibrations, Auger capture and light, so a real one can be far larger. The carrier is taken to be in its band, though many oxides trap holes by themselves. A host's atom between the sites, with an empty site beside it, has sometimes just swung aside by about 1 Å, with its bonds whole. A small v is a vacancy.", "notes_with_values_in_HSE06_unless_they_name_another_method": ["Some of these results are doubtful; see the notes after them."], "band_gap_eV": {"HSE06": 1.14, "DD-r²SCAN": 1.15, "HISS": 1.42, "r²SCAN": 0.77}, "level_above_valence_band_eV": {"HSE06": 0.91, "DD-r²SCAN": 0.84, "HISS": 1.13, "r²SCAN": 0.61}, "distance_between_the_minima_u½Å": {"HSE06": 1.17, "DD-r²SCAN": 1.26, "HISS": 1.16, "r²SCAN": 1.19}, "longest_move_of_an_atom_Å": {"HSE06": 0.09, "DD-r²SCAN": 0.1, "HISS": 0.09, "r²SCAN": 0.1}, "states": [{"charge": 1, "net_spin_μB": 0, "structure_in_HSE06": "One Si lies between the sites, with 6 Si at 2.43 to 3.00 Å and 1 Sb at 2.55 Å. One Si lies between the sites, with 7 Si at 2.34 to 2.88 Å. One Sb lies on a 4-fold site of Si, with 4 Si at 2.54 to 2.57 Å. A 4-fold site of Si is empty, 1.56 Å from the Si, 1.43 Å from the Si and 2.48 Å from the Sb.", "relaxation_energy_eV": {"HSE06": 0.07, "DD-r²SCAN": 0.07, "HISS": 0.08, "r²SCAN": 0.06}, "phonon_energy_meV": {"HSE06": 20, "DD-r²SCAN": 20, "HISS": 22, "r²SCAN": 19}, "Huang_Rhys_factor": {"HSE06": 3.4, "DD-r²SCAN": 3.8, "HISS": 3.5, "r²SCAN": 3.3}}, {"charge": 0, "net_spin_μB": 1, "structure_in_HSE06": "One Si lies between the sites, with 6 Si at 2.45 to 2.94 Å and 1 Sb at 2.50 Å. One Si lies between the sites, with 7 Si at 2.30 to 2.93 Å. One Sb lies on a 4-fold site of Si, with 4 Si at 2.50 to 2.57 Å. A 4-fold site of Si is empty, 1.52 Å from the Si, 1.40 Å from the Si and 2.51 Å from the Sb.", "relaxation_energy_eV": {"HSE06": 0.06, "DD-r²SCAN": 0.07, "HISS": 0.07, "r²SCAN": 0.06}, "phonon_energy_meV": {"HSE06": 20, "DD-r²SCAN": 20, "HISS": 22, "r²SCAN": 19}, "Huang_Rhys_factor": {"HSE06": 3.2, "DD-r²SCAN": 3.6, "HISS": 3.4, "r²SCAN": 3.0}}], "electron_capture": {"reaction": "Sb_Si–Si_i(+1) + e⁻ → Sb_Si–Si_i(0)", "centre": "attractive", "energy_released_eV": {"HSE06": 0.23, "DD-r²SCAN": 0.3, "HISS": 0.29, "r²SCAN": 0.17}, "barrier_rests_on_an_extended_curve_in": "HSE06, DD-r²SCAN, HISS and r²SCAN", "barrier_on_the_curves_eV": {"HSE06": 0.12, "DD-r²SCAN": 0.2, "HISS": 0.16, "r²SCAN": 0.06}, "Marcus's_barrier_eV": {"HSE06": 0.1, "DD-r²SCAN": 0.18, "HISS": 0.15, "r²SCAN": 0.05}, "emitted_light_eV": {"HSE06": 0.17, "DD-r²SCAN": 0.23, "HISS": 0.21, "r²SCAN": 0.11}, "its_width_at_0_K_eV": {"HSE06": 0.08, "DD-r²SCAN": 0.08, "HISS": 0.09, "r²SCAN": 0.07}, "absorbed_light_that_frees_the_carrier_eV": {"HSE06": 0.3, "DD-r²SCAN": 0.38, "HISS": 0.36, "r²SCAN": 0.23}, "doubts_on_the_cross_section": "In HSE06 the capture releases over three times its relaxation energy, where one vibration gives far too little, and other routes usually take over.", "direct_multiphonon_cross_section_at_300_K_cm²": {"HSE06": 2e-14, "DD-r²SCAN": 2.5e-15, "HISS": 6e-15, "r²SCAN": 9.9e-14}, "its_range_among_the_hybrids_in_decades": 0.9, "in_HSE06": {"coupling_eV_per_u½Å": 0.037, "coupling_taken_at": "Sb_Si–Si_i(0)", "Sommerfeld_factor_at_300_K": 7.4, "coefficient_at_300_K_cm³_per_s": 4.2e-07, "cross_section_cm²": {"150 K": 8.4e-15, "450 K": 3.2e-14}, "its_activation_energy_near_300_K_eV": 0.03}}, "hole_capture": {"reaction": "Sb_Si–Si_i(0) + h⁺ → Sb_Si–Si_i(+1)", "centre": "neutral", "energy_released_eV": {"HSE06": 0.91, "DD-r²SCAN": 0.84, "HISS": 1.13, "r²SCAN": 0.61}, "barrier_rests_on_an_extended_curve_in": "r²SCAN", "barrier_on_the_curves_eV": {"HSE06": "over 2.5", "DD-r²SCAN": "over 2.5", "HISS": "over 2.5", "r²SCAN": 1.61}, "Marcus's_barrier_eV": {"HSE06": "over 2.5", "DD-r²SCAN": 2.07, "HISS": "over 2.5", "r²SCAN": 1.26}, "emitted_light_eV": {"HSE06": 0.84, "DD-r²SCAN": 0.77, "HISS": 1.05, "r²SCAN": 0.54}, "its_width_at_0_K_eV": {"HSE06": 0.09, "DD-r²SCAN": 0.09, "HISS": 0.1, "r²SCAN": 0.08}, "absorbed_light_that_frees_the_carrier_eV": {"HSE06": 0.97, "DD-r²SCAN": 0.92, "HISS": 1.2, "r²SCAN": 0.66}, "doubts_on_the_cross_section": "In HSE06 the capture releases over three times its relaxation energy, where one vibration gives far too little, and other routes usually take over. The coupling along the line is very weak, as it is where symmetry forbids it, so other vibrations, or a band just past the edge, may carry the capture.", "direct_multiphonon_cross_section_at_300_K_cm²": {"HSE06": "under 1e-24", "DD-r²SCAN": "under 1e-24", "HISS": "under 1e-24", "r²SCAN": "under 1e-24"}, "in_HSE06": {"coupling_eV_per_u½Å": 0.0001, "coupling_taken_at": "Sb_Si–Si_i(+1)", "Sommerfeld_factor_at_300_K": 1.0}}, "agreement_between_methods": {"the_level_lies": {"in the gap's upper half": "HSE06, DD-r²SCAN, HISS and r²SCAN"}, "the_lower_barrier_on_the_curves_is": {"the electron's": "HSE06, DD-r²SCAN, HISS and r²SCAN"}, "the_electron's_capture_is": {"inverted": "HSE06, DD-r²SCAN, HISS and r²SCAN"}, "the_hole's_capture_is": {"inverted": "HSE06, DD-r²SCAN, HISS and r²SCAN"}, "range_of_λ_among_the_hybrids_as_percent_of_its_mean": 12}, "atoms_in_HSE06": {"orbital_that_takes_the_carrier": "By Löwdin's projections at x = 0.5 and one k-point, which can make like atoms differ, it has 16% on Si1 (mostly p) and 15% on Si2 (mostly p), and 14% on the half of the atoms that is furthest from the defect.", "bonds_and_near_distances_that_change_most_Å_from_+1_to_0": ["Si1–Sb1 2.552 → 2.502", "Si1–Si2 2.429 → 2.473", "Si3–Si2 2.338 → 2.296", "Si5–Si2 2.493 → 2.466", "Si4–Si2 2.493 → 2.468", "Si1–Si4 2.477 → 2.452"], "columns": "atom | place at x = 0, in Å from the defect's middle | move to x = 1, in Å | moments at x = 0 and 1, in μB", "nearest_atoms": ["Sb1 | 1.06 1.53 1.06 | 0.01 0.04 0.01 | 0.00 0.03", "Si1 | 0.51 -0.90 0.51 | 0.02 0.09 0.02 | 0.00 0.12", "Si2 | -1.21 -0.70 -1.21 | -0.01 0.07 -0.01 | 0.00 0.12", "Si3 | -1.79 1.48 -1.79 | 0.00 0.03 -0.01 | 0.00 0.03", "Si4 | 1.10 -1.41 -1.84 | -0.04 0.03 0.04 | 0.00 0.04", "Si5 | -1.84 -1.41 1.10 | 0.04 0.03 -0.04 | 0.00 0.04", "Si6 | -0.49 2.94 2.51 | 0.00 0.02 0.00 | 0.00 0.01", "Si7 | 2.51 2.94 -0.49 | 0.00 0.02 0.00 | 0.00 0.01", "Si8 | 2.53 0.02 2.52 | -0.01 -0.01 -0.01 | 0.00 0.01", "Si9 | -0.33 -2.70 2.41 | -0.03 -0.01 -0.01 | 0.00 0.04", "Si10 | 2.41 -2.70 -0.33 | -0.01 -0.01 -0.03 | 0.00 0.04", "Si11 | -3.15 0.12 -3.15 | 0.01 0.00 0.01 | 0.00 0.01", "Si12 | -3.12 -2.69 -0.40 | 0.01 0.00 0.02 | 0.00 0.03", "Si13 | -0.40 -2.69 -3.12 | 0.02 0.00 0.01 | 0.00 0.03"]}, "curves_in_HSE06": {"columns": "x | Q in u½Å | the cell's energy in eV above its own minimum, of Sb_Si–Si_i(+1) | of Sb_Si–Si_i(0). Brackets mark a point that the curve leaves out, as one charge's electrons are changing their state there or before it, and a dash one that wasn't obtained.", "points": ["-6.33 | -7.39 | 2.593 | –", "-4.61 | -5.38 | 1.394 | –", "-2.99 | -3.49 | 0.595 | –", "-1.43 | -1.67 | 0.138 | (0.306)", "0.00 | 0.00 | 0.000 | 0.065", "0.25 | 0.29 | 0.004 | 0.037", "0.50 | 0.58 | 0.017 | 0.017", "0.75 | 0.88 | 0.038 | 0.004", "1.00 | 1.17 | 0.068 | 0.000", "2.45 | 2.86 | 0.417 | 0.148", "3.90 | 4.56 | 1.072 | 0.614", "5.32 | 6.22 | 2.034 | 1.414", "6.77 | 7.91 | 3.372 | 2.618"]}, "host_crystal": {"primitive_cell_Å": ["0.0000 2.7221 -2.7221", "-2.7221 -2.7221 0.0000", "0.0000 2.7221 2.7221"], "supercell_matrix": [[-3, -6, -3], [-3, 0, 3], [-3, 0, -3]], "nearest_image_Å": 16.3, "means_over_directions_in_HSE06": {"optical_permittivity": 11.22, "static_permittivity": 11.2}, "masses_of_one_band_and_valley_in_HSE06": {"electron": {"density_of_states": 0.32, "harmonic_mean": 0.26}, "hole": {"density_of_states": 0.57, "harmonic_mean": 0.22}}}, "notes_on_the_results": {"notes_with_values_in_HSE06_unless_they_name_another_method": ["This Sb_Si–Si_i(+1) lies 0.04 eV above the lowest that was found at that charge, which is no longer the defect as it's named. The level between the two charges' lowest states is at 0.85 eV from the valence band's edge.", "This Sb_Si–Si_i(0) lies 0.10 eV above the lowest that was found at that charge, and so is metastable. The level between the two charges' lowest states is at 0.85 eV from the valence band's edge."]}, "run_times": ["HSE06 relaxation and search for lower electronic states in our DFT code, 4 runs (217 atoms): 26 to 44 s each on one H100.", "HSE06 in our DFT code: both charges' relaxations, the points of both curves, and the searches for lower electronic states (217 atoms): 281 s on one H100.", "HSE06 relaxation of the perfect supercell, and band edges in the primitive cell, in our DFT code (216 atoms): 23 s on one H200.", "HSE06 electron–phonon couplings with the band edges in our DFT code (217 atoms): 234 s on one H100.", "DD-r²SCAN in our DFT code: both charges' relaxations, the points of both curves, and the searches for lower electronic states (217 atoms): 324 s on one H100.", "DD-r²SCAN relaxation of the perfect supercell, and band edges in the primitive cell, in our DFT code (216 atoms): 19 s on one H200.", "HISS in our DFT code: both charges' relaxations, the points of both curves, and the searches for lower electronic states (217 atoms): 303 s on one H100.", "HISS relaxation of the perfect supercell, and band edges in the primitive cell, in our DFT code (216 atoms): 29 s on one H100.", "r²SCAN in our DFT code: both charges' relaxations, the points of both curves, and the searches for lower electronic states (217 atoms): 2,310 s on 32 vCPUs (AMD EPYC 9755).", "r²SCAN relaxation of the perfect supercell, and band edges in the primitive cell, in our DFT code (216 atoms): 36 s on 32 vCPUs (AMD EPYC)."]}